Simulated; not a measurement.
{"formula": "TlCu2HfBr8", "space_group": "P-1", "property": "relaxed structure and formation energy", "method": {"name": "r²SCAN+rVV10", "program": "our DFT code", "known_error": "On compounds with a large volume per atom in our tests, it missed measured formation enthalpies by 0.06 eV per atom and volumes by 1.7% on average. Its competing phases and elements may have used any of our builds. Put on one zero, their energies agreed within 0.13 meV per atom in nine of ten, but about one magnetic run in fifty ended in another state."}, "notes": ["The values with spin–orbit coupling rest on a further run, with no atom moved and the spins started along c. All the others leave it out. In our tests on six compounds, our DFT code and VASP differed by 0.01 eV per atom on average in the coupling's effect on the formation energy.", "The hull is built from a list of measured and predicted phases of these elements, in the same method. Most of those were relaxed by a learned potential and then loosely by DFT, which in a few left the potential's cell as it was.", "In our tests the cohesive energies of 22 transition metals missed by 0.4 eV per atom on average, and a compound carries its elements' errors in proportion.", "Without spin–orbit coupling, which lowers free atoms of Tl, Pb, Bi and Po, the cohesive energy is too high.", "A label such as Br1 counts that element's sites, in the structure's order.", "The formation energy is relative to hcp Tl, fcc Cu, hcp Hf and solid Br₂.", "Our list of phases has no other structure of this formula, so none was compared.", "r²SCAN binds monovalent Cu in halides too weakly against divalent Cu and the metal, by 0.3 to 0.5 eV for each Cu atom in our tests against measurement. So it makes the real CuCl, CuBr and CuI unstable, and halides with less Cu too stable.", "Its gap is called direct or indirect in the zone of the magnetic cell, which is twice as large as the crystal's primitive cell and folds its bands.", "r²SCAN+rVV10 can choose the wrong magnetic order, or give one to a crystal that really has none."], "caution": "Some of these results are doubtful; see the notes after them.", "values": {"formation_energy_eV_per_atom": -0.963, "energy_above_hull_meV_per_atom": 46, "cohesive_energy_eV_per_atom": 3.39, "band_gap_eV": 0.33, "gap_is_direct": false, "least_direct_gap_eV": 0.4, "density_g_per_cm3": 5.35, "volume_Å3_per_atom": 29.7, "magnetic_order": "antiferromagnetic", "kind_of_order_is_decided_in_this_method": true, "net_moment_μB_per_formula_unit": 0.0, "formation_energy_with_spin_orbit_eV_per_atom": -0.945, "band_gap_with_spin_orbit_eV": 0.32, "dimensions_of_bonding": 3, "is_polar": false, "nearest_neighbours_Å": {"Cu–Br": 2.35, "Hf–Br": 2.56, "Tl–Br": 3.23}, "neighbours": {"Tl": "6 Br (2 at 3.23, 2 at 3.37 and 2 at 3.46 Å) [2 more Br at 3.88 Å]", "Cu": "4 Br at 2.35 to 2.59 Å [CuBr₄, with angles of 97 to 145°]", "Hf": "6 Br (2 at 2.56, 2 at 2.63 and 2 at 2.65 Å) [HfBr₆ octahedron]", "Br1": "1 Cu at 2.59 Å, 1 Hf at 2.65 Å (Cu–Br–Hf 120°) and 1 Tl at 3.46 Å", "Br2": "1 Hf at 2.56 Å and 1 Tl at 3.23 Å (Hf–Br–Tl 105°)", "Br3": "1 Cu at 2.39 Å and 1 Hf at 2.63 Å (Cu–Br–Hf 106°)", "Br4": "2 Cu at 2.35 and 2.42 Å (83° apart) and 1 Tl at 3.37 Å"}, "shortest_distances_of_other_pairs_Å": {"Cu–Cu": 3.16}, "lowest_mixture_of_other_formulas": [{"formula": "Tl2HfBr6", "space_group": "P2_1/c", "share_of_atoms": 0.375, "formation_energy_eV_per_atom": -1.362, "structure_is_from": "OQMD"}, {"formula": "Cu3Br4", "space_group": "P-43m", "share_of_atoms": 0.292, "formation_energy_eV_per_atom": -0.405, "structure_is_from": "OQMD"}, {"formula": "HfBr4", "space_group": "P2/c", "share_of_atoms": 0.208, "formation_energy_eV_per_atom": -1.57, "structure_is_by_analogy": true}, {"formula": "CuBr2", "space_group": "C2/m", "share_of_atoms": 0.125, "formation_energy_eV_per_atom": -0.422, "structure_is_from": "the Materials Project"}], "energy_above_that_mixture_meV_per_atom": 46}, "structure": {"cell": {"a": 6.442, "b": 6.792, "c": 8.774, "alpha": 71.08, "beta": 80.06, "gamma": 82.18}, "sites": [["Tl", "1a", 0, 0, 0], ["Cu", "2i", 0.4741, 0.5272, 0.8182], ["Hf", "1g", 0, 0.5, 0.5], ["Br", "2i", 0.0868, 0.5129, 0.7811], ["Br", "2i", 0.1494, 0.8541, 0.3555], ["Br", "2i", 0.3712, 0.2968, 0.4518], ["Br", "2i", 0.4973, 0.7751, 0.958]], "relaxed_in": "r²SCAN+rVV10", "before_relaxation": {"source": "a calculated one from the Alexandria database", "space_group": "P-1", "cell": {"a": 6.67, "b": 7.315, "c": 9.129, "alpha": 68.29, "beta": 81.89, "gamma": 82.38}, "sites": [["Tl", "1a", 0, 0, 0], ["Cu", "2i", 0.4882, 0.5195, 0.823], ["Hf", "1g", 0, 0.5, 0.5], ["Br", "2i", 0.1196, 0.4763, 0.7731], ["Br", "2i", 0.1417, 0.8399, 0.361], ["Br", "2i", 0.3536, 0.3134, 0.438], ["Br", "2i", 0.4702, 0.7673, 0.948]]}}, "notes_on_the_results": {"notes": ["DFT reaches this structure both by itself and after a learned potential has taken the relaxation's first steps. No distortion of lower symmetry was looked for, except any that an order of spins or orbitals brings, so the crystal may be unstable against one.", "Through its 6 Br, Tl shares edges with 2 Hf, and corners with 6 Cu. Through its 4 Br, Cu shares an edge with 1 Cu, and corners with 3 Tl and 2 Hf. Through its 6 Br, Hf shares edges with 2 Tl, and corners with 4 Cu.", "Spin–orbit coupling changes the gap by at most a third, and on average narrows the direct gaps by under a third of the least one, so the bands are taken not to be inverted by it. Its band edges weren't searched for again with spin–orbit coupling, so its gap with that may be too wide.", "In r²SCAN+rVV10, a gap as narrow as this crystal's is often half the real one, or less."]}, "run_times": {"relaxation_and_ground_state": ["The learned potential PET-MAD, first guess at the structure, which DFT may not use (12 atoms): 25 s on 4 vCPUs (Intel Xeon).", "Our DFT code, r²SCAN+rVV10 single point, 28 runs (spin-polarised): from 6 s (12 atoms, 24 k-points) to 40 s (24 atoms, 24 k-points, light settings) on 16 vCPUs (Intel Xeon), summing to 8.5 min.", "Our DFT code, r²SCAN+rVV10 single point (12 atoms, 45 k-points, light settings): 14 s on 4 vCPUs (Intel Xeon).", "Our DFT code, r²SCAN+rVV10 relaxation, 6 runs (spin-polarised): from 11 s (12 atoms, 32 k-points, 2 steps) to 2.0 min (24 atoms, 60 k-points, 7 steps) on 16 vCPUs (Intel Xeon), summing to 3.5 min.", "Our DFT code, r²SCAN+rVV10 single point (24 atoms, 24 k-points, spin-polarised, light settings): 36 s on 16 vCPUs (Intel Xeon).", "Our DFT code, r²SCAN+rVV10 single point with band energies, 3 runs (24 atoms, spin-polarised): from 31 s (24 k-points, bands at 13 k-points) to 2.0 min (60 k-points, bands at 115 k-points) on 16 vCPUs (Intel Xeon), summing to 3.6 min.", "Our DFT code, r²SCAN+rVV10+SOC single point with band energies (24 atoms, 24 k-points, bands at 13 k-points): 84 s on 16 vCPUs (Intel Xeon).", "Together these used 4.7 vCPU-hours."]}}